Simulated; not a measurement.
{"formula": "Pd14AuGe", "space_group": "Amm2", "property": "orbital make-up of the electronic states", "method": {"name": "r²SCAN, with Löwdin's projections of the states", "program": "our DFT code", "known_error": "In our tests on 61 crystals, our DFT code and VASP agreed within 0.05 eV on a centre and 1 point on a share nine times in ten, but another choice of orbitals often changes a share by 10 to 60% of itself, and typically moves a centre by 0.1 eV, or by 0.3 for an early metal's d and 0.7 for a metal's p."}, "notes": ["Our DFT code projects the states on free atoms' orbitals, made orthogonal by Löwdin's method, and our own script averages over energy, so counts and shares are approximate.", "A shell's centre is the mean energy of the middle 80% of its filled states, over all its element's atoms, and its marks are the means around their 10% and 90% points. Its count includes its share of the bonds, so a formally empty shell has one too.", "Energies are from the Fermi level, and states are counted down to −12 eV, or −17 for Ge 4s and Ge 4p. A shell may have gaps between its marks, so its centre is a mean and needn't be a level. Weight in a distant band can pull a mark far out, and the centre too.", "Densities of states are of both spins, and are converged to about 5%, except beside narrow peaks and in dips. Those at the Fermi level are averaged over about 0.1 eV, so beside a steep edge they take in its tail.", "The rest of the states lies in shells that aren't named, such as most elements' outer s, or in no orbital, as between the atoms. Most metals' empty p shells aren't projected on, so their neighbours' counts and shares take in part of that weight.", "These states are calculated without spin–orbit coupling, which would split Au 5d."], "caution": "The crystal's structure or ground state is in some doubt; see the notes after the results.", "structure": {"cell": {"a": 9.067, "b": 5.578, "c": 9.546}, "sites": [["Pd", "2a", 0, 0, 0], ["Pd", "2a", 0, 0, 0.5006], ["Pd", "4c", 0.2459, 0, 0.1677], ["Pd", "4c", 0.2543, 0, 0.67], ["Pd", "4d", 0, 0.2488, 0.7507], ["Pd", "4e", 0.5, 0.248, 0.0841], ["Pd", "8f", 0.252, 0.2469, 0.9178], ["Au", "2b", 0.5, 0, 0.3331], ["Ge", "2b", 0.5, 0, 0.836]], "relaxed_in": "r²SCAN", "starting_structure": "a calculated one from the Alexandria database"}, "values": {"filled_shells": {"Pd 4d": {"electrons_per_atom": 9.3, "centre_eV": -2.5, "lower_mark_eV": -4.6, "upper_mark_eV": -0.5}, "Au 5d": {"electrons_per_atom": 9.7, "centre_eV": -4.46, "lower_mark_eV": -5.7, "upper_mark_eV": -1.6}, "Ge 4s": {"electrons_per_atom": 1.5, "centre_eV": -8.86, "lower_mark_eV": -10.3, "upper_mark_eV": -1.6}, "Ge 4p": {"electrons_per_atom": 2.5, "centre_eV": -4.44, "lower_mark_eV": -6.2, "upper_mark_eV": -1.5}}, "states_at_the_fermi_level_per_eV_per_atom": 1.2, "mean_states_per_eV_per_atom_in_ranges_from_the_fermi_level": {"−1.5 to 0 eV": 1.69, "−0.3 to 0 eV": 1.7, "0 to 0.3 eV": 0.89, "0 to 1.5 eV": 0.41}, "shares_at_the_fermi_level_percent": {"Pd 4d": 91, "Ge 4p": 1, "Au 5d": 1, "Ge 4s": 1, "the rest": 6}, "states_at_the_fermi_level_per_eV_per_atom_of_its_element": {"Pd 4d": 1.26, "Au 5d": 0.23, "Ge 4s": 0.12, "Ge 4p": 0.24}}, "ground_state": {"method": "r²SCAN", "program": "our DFT code", "energy_above_hull_meV_per_atom": 60, "magnetic_order": "ferromagnetic", "kind_of_order_is_decided_in_this_method": false}, "notes_on_the_results": {"notes": ["Within 1.5 eV of the Fermi level the density of states, per eV and atom and averaged over about 0.1 eV, is highest (2.04) at −0.30 eV. Within 1.5 eV of the Fermi level it is lowest (0.25) at +1.35 eV.", "The remaining notes are on the crystal's structure and ground state.", "The magnetic order is undecided, since the lowest states are too close to rank with confidence. DFT often gives a metal weak moments that the real one lacks, so this one's may not be real."]}, "run_times": {"this_property": ["Our DFT code, r²SCAN single point with density of states (16 atoms, 256 k-points, 1,568-point k-mesh for the density of states, spin-polarised): 8.8 min on 16 vCPUs (Intel Xeon)."]}}